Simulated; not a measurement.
{"material": "amorphous Sc₀.₈Hf₀.₂O₁.₃₇N₀.₁₅ on GaN", "family": "amorphous insulators on GaN and silicon carbide", "design": {"channel": "GaN", "host": "Sc", "guest": "Hf", "share": 0.2, "nitrogen": 0.1}, "what": "one cell of amorphous Sc₀.₈Hf₀.₂O₁.₃₇N₀.₁₅", "formula": "Hf8Sc32N6O55", "method": "Quenched from the melt with the learned potential PET-MAD, which also gave the vibrations, and relaxed with its cell in r²SCAN (our DFT code). The gap with vibrations is from one snapshot, so its difference from the gap at rest is noisy. A gap is at Γ. It passes over one filled level for every 20 anions, and up to as many empty ones that are spread over fewer than ten atoms. The optical permittivity is from r²SCAN in VASP.", "check_against_measurements": {"summary": "Barriers for holes were compared with 18 photoemission values from three groups, mostly of simple oxides on GaN. A change of insulator within one group's values was 0.63 eV off, against 1.03 eV for predicting no change, but among the metal oxides alone it was hardly better than predicting no change. Barriers for electrons failed the same check (1.6 eV off, no better than no change), and oxynitrides, the interface's own dipole and the other properties are unchecked.", "properties": {"barrier for holes": {"bar": "missed, with an error in a change of 0.63 eV, where 0.5 was allowed and predicting no change gives 1.03", "least_change_taken_as_resolved": "0.65 eV"}}, "failed": {"barrier for electrons": "an error in a change of 1.63 eV, against a bar of 0.50 and 1.60 for predicting no change"}}, "known_limit": "Against 12 measured cases on GaN and SiC, ten of this method's conduction edges were within about 0.8 eV, as often high as low. MgO's was about 3 eV too low, and that of an oxide of Al and Ti 1.5 eV too high. So a change in the barrier for electrons between insulators was no better than predicting none.", "caveats": ["By our own rule, a cell is partly crystallised if its cations' strongest Bragg peak is over half a perfect crystal's. Glassy ones have 0.15 to 0.4 of it, and some lie between.", "The hybrid's gaps of these glasses can miss those of real films by about 2 eV either way. Silica's is 9.9 eV against a measured 8.9 (Afanas'ev and Stesmans, 2000), and MgO's barriers on GaN are 2.3 eV for holes and 0.1 for electrons, against a measured 1.2 and 2.8 (Supardan and colleagues, 2019)."], "quench_ps": 13.8, "partly_crystallised": false, "gap_ev": {"r2scan": 3.81, "hse06": 4.738, "dielectric_dependent_pbe0": 5.342, "dielectric_dependent_pbe0_with_vibrations": 5.231}, "cations": {"Hf": {"anions_around": 5.75, "median_bond_angstrom": 2.101}, "Sc": {"anions_around": 5.781, "median_bond_angstrom": 2.109}}, "largest_force_left_ev_angstrom": 0.028, "structure_from_learned_potential": {"lattice_angstrom": [[10.973, 0.0, 0.0], [0.0, 10.973, 0.0], [0.0, 0.0, 10.973]], "sites_fractional": [["Hf", 0.1677, 0.7075, 0.6251], ["Sc", 0.6157, 0.8858, 0.1439], ["O", 0.3681, 0.7062, 0.3158], ["Sc", 0.2731, 0.7224, 0.9185], ["Sc", 0.2199, 0.9992, 0.4694], ["O", 0.4569, 0.6868, 0.8648], ["O", 0.6132, 0.5193, 0.1322], ["Sc", 0.0368, 0.8611, 0.3217], ["O", 0.5325, 0.4591, 0.6446], ["O", 0.4655, 0.2301, 0.6362], ["Hf", 0.7882, 0.7324, 0.3368], ["N", 0.3456, 0.6925, 0.5595], ["O", 0.0442, 0.2158, 0.2082], ["Sc", 0.4652, 0.0665, 0.5542], ["Sc", 0.4882, 0.787, 0.4692], ["Sc", 0.2857, 0.5531, 0.4219], ["Sc", 0.7397, 0.1601, 0.952], ["Sc", 0.2954, 0.2425, 0.981], ["O", 0.6454, 0.8663, 0.3274], ["O", 0.1972, 0.8154, 0.7802], ["Sc", 0.7104, 0.2305, 0.6052], ["O", 0.704, 0.7461, 0.8663], ["O", 0.654, 0.3716, 0.4594], ["O", 0.5903, 0.4566, 0.9028], ["O", 0.2522, 0.8466, 0.0464], ["Sc", 0.1919, 0.994, 0.7877], ["O", 0.8712, 0.8783, 0.4158], ["N", 0.1034, 0.8631, 0.5259], ["Hf", 0.8807, 0.6815, 0.8057], ["O", 0.5919, 0.9398, 0.583], ["Sc", 0.512, 0.6033, 0.2554], ["Sc", 0.9917, 0.5088, 0.3397], ["N", 0.5812, 0.1465, 0.4249], ["Sc", 0.8755, 0.9212, 0.0268], ["Sc", 0.7118, 0.0082, 0.4241], ["O", 0.4854, 0.2269, 0.9561], ["O", 0.7016, 0.9885, 0.0228], ["O", 0.3125, 0.3307, 0.807], ["N", 0.8527, 0.8242, 0.6864], ["Sc", 0.671, 0.8333, 0.7116], ["Sc", 0.913, 0.3197, 0.1266], ["O", 0.3963, 0.9465, 0.4301], ["O", 0.1899, 0.4501, 0.2873], ["O", 0.5929, 0.6968, 0.6209], ["Sc", 0.1581, 0.4652, 0.8323], ["O", 0.4645, 0.9812, 0.175], ["O", 0.1571, 0.5953, 0.9843], ["O", 0.5146, 0.272, 0.2297], ["O", 0.8518, 0.3605, 0.3014], ["O", 0.3226, 0.1892, 0.4258], ["Sc", 0.5105, 0.3161, 0.792], ["O", 0.1059, 0.5846, 0.4957], ["Sc", 0.9259, 0.2184, 0.43], ["Sc", 0.1821, 0.4658, 0.1034], ["O", 0.2967, 0.4034, 0.5387], ["O", 0.8301, 0.5627, 0.9515], ["Sc", 0.4673, 0.3431, 0.4799], ["O", 0.2005, 0.9458, 0.2804], ["O", 0.0329, 0.0555, 0.7263], ["Sc", 0.0243, 0.1969, 0.8654], ["O", 0.5102, 0.7407, 0.1111], ["O", 0.9554, 0.7733, 0.9495], ["O", 0.6257, 0.6482, 0.392], ["O", 0.8007, 0.127, 0.3151], ["O", 0.8593, 0.322, 0.5754], ["O", 0.2849, 0.0656, 0.643], ["O", 0.8066, 0.5286, 0.7007], ["Hf", 0.6864, 0.2677, 0.3021], ["Sc", 0.7692, 0.416, 0.8457], ["Sc", 0.6043, 0.6385, 0.9758], ["Sc", 0.9298, 0.6482, 0.0812], ["O", 0.2691, 0.5865, 0.7613], ["O", 0.8481, 0.5829, 0.444], ["O", 0.1312, 0.3444, 0.977], ["O", 0.7788, 0.756, 0.1487], ["N", 0.1767, 0.1015, 0.9396], ["O", 0.0355, 0.5948, 0.7334], ["O", 0.2742, 0.1829, 0.1815], ["O", 0.9072, 0.0799, 0.9496], ["O", 0.4377, 0.4752, 0.3575], ["Sc", 0.1377, 0.0513, 0.1236], ["Hf", 0.1765, 0.2652, 0.3324], ["Hf", 0.4409, 0.6074, 0.6975], ["Sc", 0.9838, 0.4541, 0.6043], ["O", 0.0842, 0.3371, 0.716], ["O", 0.7173, 0.2733, 0.105], ["O", 0.0846, 0.1233, 0.4389], ["O", 0.359, 0.4161, 0.0674], ["N", 0.6896, 0.2467, 0.7865], ["O", 0.9756, 0.6947, 0.2698], ["Sc", 0.6929, 0.5365, 0.5421], ["Hf", 0.5343, 0.3652, 0.0713], ["O", 0.0478, 0.3582, 0.4428], ["Hf", 0.9496, 0.9499, 0.5989], ["Sc", 0.2583, 0.2653, 0.6461], ["Sc", 0.4286, 0.1189, 0.2834], ["Sc", 0.3434, 0.8462, 0.1961], ["O", 0.8263, 0.0857, 0.5542], ["O", 0.8864, 0.3085, 0.9366], ["O", 0.9883, 0.946, 0.1653], ["O", 0.9908, 0.4848, 0.1494]]}, "structure_after_r2scan": {"lattice_angstrom": [[11.05, 0.06, 0.021], [0.06, 10.964, 0.003], [0.021, 0.003, 10.925]], "sites_fractional": [["Hf", 0.1669, 0.7073, 0.627], ["Sc", 0.6198, 0.884, 0.1464], ["O", 0.3752, 0.7045, 0.3218], ["Sc", 0.2763, 0.7248, 0.918], ["Sc", 0.2192, 0.9974, 0.466], ["O", 0.4576, 0.6906, 0.8638], ["O", 0.6087, 0.5159, 0.1311], ["Sc", 0.0354, 0.866, 0.3177], ["O", 0.5361, 0.4568, 0.6455], ["O", 0.4608, 0.23, 0.6378], ["Hf", 0.7907, 0.7332, 0.3436], ["N", 0.346, 0.6946, 0.5624], ["O", 0.0381, 0.2347, 0.2056], ["Sc", 0.4629, 0.0666, 0.5555], ["Sc", 0.4883, 0.7869, 0.4732], ["Sc", 0.2875, 0.5524, 0.4227], ["Sc", 0.7418, 0.1611, 0.9519], ["Sc", 0.2927, 0.2404, 0.9792], ["O", 0.6463, 0.8655, 0.3317], ["O", 0.1937, 0.8155, 0.7835], ["Sc", 0.7118, 0.2323, 0.6046], ["O", 0.7036, 0.7498, 0.873], ["O", 0.6548, 0.3722, 0.4601], ["O", 0.5847, 0.4578, 0.9011], ["O", 0.2564, 0.8567, 0.0494], ["Sc", 0.1865, 0.9939, 0.7734], ["O", 0.8721, 0.8823, 0.4167], ["N", 0.1035, 0.8653, 0.5316], ["Hf", 0.8786, 0.68, 0.8067], ["O", 0.5893, 0.9398, 0.5863], ["Sc", 0.518, 0.6019, 0.2604], ["Sc", 0.9953, 0.5102, 0.342], ["N", 0.5793, 0.1495, 0.4273], ["Sc", 0.8792, 0.925, 0.0199], ["Sc", 0.7099, 0.0106, 0.4253], ["O", 0.4825, 0.2255, 0.9555], ["O", 0.708, 0.9919, 0.0326], ["O", 0.3126, 0.3359, 0.8083], ["N", 0.8486, 0.8232, 0.6876], ["Sc", 0.6672, 0.832, 0.7156], ["Sc", 0.9087, 0.3299, 0.1247], ["O", 0.398, 0.9488, 0.4274], ["O", 0.1898, 0.4494, 0.2893], ["O", 0.5909, 0.695, 0.6246], ["Sc", 0.1612, 0.4666, 0.8329], ["O", 0.4682, 0.9792, 0.1779], ["O", 0.1685, 0.5957, 0.9862], ["O", 0.5137, 0.2697, 0.2287], ["O", 0.8484, 0.3645, 0.3022], ["O", 0.3203, 0.1945, 0.4239], ["Sc", 0.5088, 0.3161, 0.7917], ["O", 0.1079, 0.5854, 0.4956], ["Sc", 0.9258, 0.2199, 0.4262], ["Sc", 0.1789, 0.4637, 0.1039], ["O", 0.305, 0.4129, 0.548], ["O", 0.8226, 0.5617, 0.9556], ["Sc", 0.4693, 0.3426, 0.4808], ["O", 0.204, 0.9308, 0.2816], ["O", 0.0289, 0.0602, 0.7183], ["Sc", 0.024, 0.1983, 0.861], ["O", 0.51, 0.7402, 0.1141], ["O", 0.9546, 0.7685, 0.9506], ["O", 0.6298, 0.6471, 0.3965], ["O", 0.7981, 0.1289, 0.3147], ["O", 0.8596, 0.3235, 0.5766], ["O", 0.283, 0.0687, 0.6361], ["O", 0.8059, 0.529, 0.7041], ["Hf", 0.6856, 0.27, 0.3003], ["Sc", 0.765, 0.4167, 0.8475], ["Sc", 0.6031, 0.6373, 0.9768], ["Sc", 0.9203, 0.6506, 0.0853], ["O", 0.2698, 0.5902, 0.7638], ["O", 0.8515, 0.5825, 0.4489], ["O", 0.1297, 0.3442, 0.9747], ["O", 0.7744, 0.7518, 0.1553], ["N", 0.1788, 0.0993, 0.9277], ["O", 0.0351, 0.5939, 0.7355], ["O", 0.2704, 0.1679, 0.1768], ["O", 0.9039, 0.0759, 0.9324], ["O", 0.4395, 0.4738, 0.3571], ["Sc", 0.1623, 0.0171, 0.104], ["Hf", 0.1719, 0.2602, 0.3232], ["Hf", 0.4401, 0.6044, 0.6988], ["Sc", 0.9843, 0.4523, 0.6054], ["O", 0.0868, 0.3373, 0.7159], ["O", 0.7156, 0.2771, 0.1031], ["O", 0.0818, 0.1168, 0.4231], ["O", 0.3541, 0.4088, 0.0711], ["N", 0.6875, 0.247, 0.7871], ["O", 0.9733, 0.6986, 0.2732], ["Sc", 0.6937, 0.5357, 0.5446], ["Hf", 0.529, 0.3628, 0.0703], ["O", 0.0495, 0.3559, 0.4453], ["Hf", 0.9446, 0.9481, 0.5981], ["Sc", 0.2609, 0.2689, 0.6457], ["Sc", 0.4284, 0.1192, 0.2839], ["Sc", 0.3538, 0.8418, 0.2019], ["O", 0.8244, 0.0873, 0.5532], ["O", 0.8846, 0.3071, 0.935], ["O", 0.9988, 0.9445, 0.1543], ["O", 0.9909, 0.4918, 0.1504]]}, "run_times": ["r²SCAN and HSE06 on the channel's crystal in our DFT code (4 atoms): 11 s on 16 vCPUs (Intel Xeon).", "melt, quench and vibrations of the glass with PET-MAD, 6 runs (101 atoms): 1,634 to 2,618 s each on 4 vCPUs (AMD EPYC).", "r²SCAN relaxation of the glass in our DFT code, 6 runs (101 atoms): 165 to 549 s each on 16 vCPUs (Intel Xeon).", "levels of the glass in our DFT code, once with HSE06 and twice with dielectric-dependent PBE0, 6 runs (101 atoms): 316 to 961 s each on 16 vCPUs (Intel Xeon).", "melt and quench of the insulator on the channel with PET-MAD, 10 runs (290 atoms): 712 to 1,581 s each on 16 vCPUs (AMD EPYC, Intel Xeon).", "r²SCAN relaxation of the stack in our DFT code, 10 runs (380 atoms): 387 to 1,246 s each on 16 vCPUs (Intel Xeon)."]}